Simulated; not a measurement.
{"formula": "In4Sn", "space_group": "C2/m", "property": "relaxed structure and formation energy", "method": {"name": "r²SCAN", "program": "dft", "known_error": "On alloys and other crystals with few anions or none in our tests, it missed measured formation enthalpies by 0.05 eV per atom and volumes by 1.5% on average. Its competing phases and elements may have used any of our builds. Put on one zero, their energies agreed within 0.13 meV per atom in nine of ten, but about one magnetic run in fifty ended in another state."}, "notes": ["A learned potential took the relaxation's first steps, and DFT finished it. No distortion of lower symmetry was looked for, except any that an order of spins or orbitals brings, so the crystal may be unstable against one.", "The hull is built from a list of measured and predicted phases of these elements, in the same method. Most of those were relaxed by a learned potential and then loosely by DFT, which in a few left the potential's cell as it was.", "The states at the Fermi level are averaged over about 0.1 eV.", "A label such as In1 counts that element's sites, in the structure's order.", "The formation energy is relative to tetragonal In and grey Sn.", "Our list of phases has no other structure of this formula, so none was compared.", "r²SCAN puts grey tin, the reference for Sn, about 0.1 eV per atom too far below white tin, the metal (against the real difference in Mehl et al., arXiv:2010.07168). So a metal's formation energy can be about 0.1 eV too high for each Sn atom, as our fit to measured intermetallics also finds, with a wide scatter. That changes its energy above the hull only where elemental Sn is a competing phase."], "caution": "Some of these results are doubtful; see the notes after them.", "values": {"formation_energy_eV_per_atom": 0.047, "energy_above_hull_meV_per_atom": 62, "cohesive_energy_eV_per_atom": 2.52, "band_gap_eV": 0.0, "states_at_fermi_level_per_eV_per_atom": 0.44, "unenhanced_sommerfeld_coefficient_mJ_per_K2_per_mol_of_atoms": 1.03, "density_g_per_cm3": 7.23, "volume_Å3_per_atom": 26.56, "magnetic_order": "none", "formation_energy_with_spin_orbit_eV_per_atom": 0.048, "band_gap_with_spin_orbit_eV": 0.0, "states_at_fermi_level_with_spin_orbit_per_eV_per_atom": 0.44, "dimensions_of_bonding": 3, "is_polar": false, "nearest_neighbours_Å": {"In–Sn": 3.26, "In–In": 3.27}, "neighbours": {"In1": "12 In at 3.27 to 3.60 Å [cuboctahedron]", "In2": "3 Sn (2 at 3.26 and 1 at 3.69 Å) and 9 In at 3.30 to 3.42 Å", "Sn": "6 In (4 at 3.26 and 2 at 3.69 Å) and 6 Sn (4 at 3.31 and 2 at 3.42 Å)"}, "lowest_mixture_of_other_formulas": [{"formula": "In", "space_group": "Cmce", "share_of_atoms": 0.8, "formation_energy_eV_per_atom": -0.019, "lies_below_the_elements_reference": true, "structure_is_by_analogy": true}, {"formula": "Sn", "share_of_atoms": 0.2}], "energy_above_that_mixture_meV_per_atom": 62}, "structure": {"cell": {"a": 5.67, "b": 3.421, "c": 13.698, "beta": 91.51}, "sites": [["In", "4i", 0.2123, 0, 0.6001], ["In", "4i", 0.4452, 0, 0.2011], ["Sn", "2a", 0, 0, 0]], "relaxed_in": "r²SCAN", "before_relaxation": {"source": "a guess, made by putting other elements into another crystal's structure, and relaxing or resizing it with learned potentials", "space_group": "C2/m", "cell": {"a": 5.651, "b": 3.435, "c": 13.535, "beta": 92.43}, "sites": [["In", "4i", 0.2017, 0, 0.5999], ["In", "4i", 0.4145, 0, 0.2008], ["Sn", "2a", 0, 0, 0]]}}, "notes_on_the_results": {"notes": ["The values with spin–orbit coupling rest on a further run, with no atom moved. All the others leave it out. The coupling's change in the states at the Fermi level is only rough, above all near a band's edge, since its tetrahedra aren't corrected for the bands' curvature.", "In a separate calculation of its elastic constants at 0 K, a strain lowered the structure's energy, so it came out mechanically unstable. These values are for it undistorted.", "No moments survive from a start with parallel spins."]}, "run_times": {"relaxation_and_ground_state": ["The learned potential PET-MAD, first guess at the structure, which DFT may not use (5 atoms): 9 s on 4 vCPUs (AMD EPYC).", "r²SCAN single point, 3 runs (5 atoms): from 8 s (98 k-points, spin-polarised) to 11 s (256 k-points, spin-polarised, light settings) on 4 vCPUs (AMD EPYC), summing to 27 s.", "r²SCAN relaxation, 2 runs (5 atoms): 16 s (288 k-points, 13 steps) and 22 s (768 k-points, 10 steps) on 16 vCPUs (AMD EPYC).", "r²SCAN single point with band energies (5 atoms, 384 k-points, bands at 432 k-points): 10 s on 16 vCPUs (AMD EPYC).", "r²SCAN single point with density of states (5 atoms, 150 k-points, 1,200-point k-mesh for the density of states): 10 s on 16 vCPUs (Intel Xeon).", "r²SCAN+SOC single point with density of states (5 atoms, 150 k-points, 1,200-point k-mesh for the density of states): 21 s on 16 vCPUs (AMD EPYC).", "Together these used 23 vCPU-minutes."]}}